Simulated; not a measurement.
{"series": "Co through openings in monolayer GaSe", "what_changes": "the opening", "about": "These values are gathered from the members' own records, and the series may have further members that aren't given here. A pair of members is compared in the methods that have both. The methods disagree on it if two put it in opposite orders, each by more than any stated margin, and it's otherwise too close to tell if one is within that margin. Signs are counted likewise. A percentage is null where the mean size is within the margin. Agreement between methods doesn't show that they're right.", "quantities": [{"quantity": "the barrier for one neutral atom to pass through, from where it lands on the upper face (0 where it falls into the opening; a low one can hide a deep trap, as it leaves out the energy to get away), in eV", "methods_and_checks": ["Plane-wave PAW DFT in our DFT code, on a neutral, free-standing sheet. r²SCAN+rVV10 (in TaS₂ and NbS₂, rev-vdW-DF2) relaxed the minima and paths, which the learned potential PET-MAD-S 1.6 proposed, and the other functionals are single points at its structures. The barriers are unchecked, as we found no measured one for a metal's passage through a known opening. Against related measurements, mostly on supported sheets or bulk crystals, r²SCAN+rVV10 missed two of our marks. Taking a top under the free atom's energy plus 0.3 eV as passable, it gave 4 of 5 reported outcomes (3 of them inferred with DFT's help), but not the only one that was blocked, Au at bilayer silica. For K on graphene it gave a binding 46% (0.46 eV) stronger, and a height just over 7% lower, than those on graphite, against marks of 25% and 7%. It met our marks on 6 bond lengths in graphene's holes (1.2% off on average; 4 are EXAFS fits of N-doped carbon powders) and on adatoms' sites and magnetism (5 of 6 right, but not Co's site). The search can miss a lower path or minimum. A second one, with other random starts and twice the effort, moved 5 of 58 random cases' barriers by over 0.1 eV: one down by 0.4 eV (53%), and four up by 8 to 14%. Another learned potential led DFT to a barrier over 0.1 eV lower in 2 of 27 (by 4 to 5%), and to such a deeper minimum in 1 of 28 (by 7% of its binding). Cells about twice as large moved 10 barriers by 0.05 eV on average (1.5% of their mean, but 45% of the smallest), and their binding energies by up to 7%, though the cases that depend most on the k-mesh weren't among them. In 4 cases VASP, on the same structures, differed by up to 0.02 eV in the barrier (at most 8%) and up to 0.13 eV in the binding energy (29% of that one)."], "members": [{"member": "no defect", "note": "From above the atom can stop at a height of 3.0 Å, but a way that never rises more than 0.1 eV above that leads on to a minimum that is 0.31 eV lower, in r²SCAN+rVV10 on the coarser k-mesh. So that minimum is taken as the landing.", "r²SCAN+rVV10": 0.31, "HSE06+rVV10": 0.28, "rev-vdW-DF2": 0.34, "RPBE": 0.39}, {"member": "one Se vacancy in the upper face", "note": "A trap lies on the path, out of which the atom has to climb about 2.7 eV in r²SCAN+rVV10, more than the barrier from above. On the way from below the atom meets a trap, out of which it has to climb about 1.9 eV in r²SCAN+rVV10, more than the barrier from that side.", "r²SCAN+rVV10": 1.26, "HSE06+rVV10": 1.22, "rev-vdW-DF2": 0.98, "RPBE": 1.03}], "agreement": {"margin": 0.1, "all methods": {"on_each_member's_sign": {"agree": 2, "disagree": 0}, "on_each_pair's_order": {"agree": 1, "disagree": 0}}, "HSE06+rVV10 against r²SCAN+rVV10": {"on_each_member's_sign": {"agree": 2, "disagree": 0}, "on_each_pair's_order": {"agree": 1, "disagree": 0}, "mean_difference": -0.035, "mean_absolute_difference_as_percent_of_the_mean_size": 4.5, "mean_absolute_difference_in_changes_between_members_as_percent_of_their_mean_size": 1.1}, "rev-vdW-DF2 against r²SCAN+rVV10": {"on_each_member's_sign": {"agree": 2, "disagree": 0}, "on_each_pair's_order": {"agree": 1, "disagree": 0}, "mean_difference": -0.125, "mean_absolute_difference_as_percent_of_the_mean_size": 19.7, "mean_absolute_difference_in_changes_between_members_as_percent_of_their_mean_size": 32.6}, "RPBE against r²SCAN+rVV10": {"on_each_member's_sign": {"agree": 2, "disagree": 0}, "on_each_pair's_order": {"agree": 1, "disagree": 0}, "mean_difference": -0.075, "mean_absolute_difference_as_percent_of_the_mean_size": 19.7, "mean_absolute_difference_in_changes_between_members_as_percent_of_their_mean_size": 32.6}}}, {"quantity": "the atom's binding energy in the deepest minimum that was found at the opening with the sheet's atoms in their places, from the free atom (positive where it binds), in eV", "methods_and_checks": ["Plane-wave PAW DFT in our DFT code, on a neutral, free-standing sheet. r²SCAN+rVV10 (in TaS₂ and NbS₂, rev-vdW-DF2) relaxed the minima and paths, which the learned potential PET-MAD-S 1.6 proposed, and the other functionals are single points at its structures. The barriers are unchecked, as we found no measured one for a metal's passage through a known opening. Against related measurements, mostly on supported sheets or bulk crystals, r²SCAN+rVV10 missed two of our marks. Taking a top under the free atom's energy plus 0.3 eV as passable, it gave 4 of 5 reported outcomes (3 of them inferred with DFT's help), but not the only one that was blocked, Au at bilayer silica. For K on graphene it gave a binding 46% (0.46 eV) stronger, and a height just over 7% lower, than those on graphite, against marks of 25% and 7%. It met our marks on 6 bond lengths in graphene's holes (1.2% off on average; 4 are EXAFS fits of N-doped carbon powders) and on adatoms' sites and magnetism (5 of 6 right, but not Co's site). The search can miss a lower path or minimum. A second one, with other random starts and twice the effort, moved 5 of 58 random cases' barriers by over 0.1 eV: one down by 0.4 eV (53%), and four up by 8 to 14%. Another learned potential led DFT to a barrier over 0.1 eV lower in 2 of 27 (by 4 to 5%), and to such a deeper minimum in 1 of 28 (by 7% of its binding). Cells about twice as large moved 10 barriers by 0.05 eV on average (1.5% of their mean, but 45% of the smallest), and their binding energies by up to 7%, though the cases that depend most on the k-mesh weren't among them. In 4 cases VASP, on the same structures, differed by up to 0.02 eV in the barrier (at most 8%) and up to 0.13 eV in the binding energy (29% of that one)."], "members": [{"member": "no defect", "r²SCAN+rVV10": 3.49, "HSE06+rVV10": 2.57, "rev-vdW-DF2": 3.81, "RPBE": 3.03}, {"member": "one Se vacancy in the upper face", "r²SCAN+rVV10": 5.0, "HSE06+rVV10": 3.9, "rev-vdW-DF2": 5.21, "RPBE": 4.38}], "agreement": {"margin": 0.1, "all methods": {"on_each_member's_sign": {"agree": 2, "disagree": 0}, "on_each_pair's_order": {"agree": 1, "disagree": 0}}, "HSE06+rVV10 against r²SCAN+rVV10": {"on_each_member's_sign": {"agree": 2, "disagree": 0}, "on_each_pair's_order": {"agree": 1, "disagree": 0}, "mean_difference": -1.01, "mean_absolute_difference_as_percent_of_the_mean_size": 23.8, "mean_absolute_difference_in_changes_between_members_as_percent_of_their_mean_size": 11.9}, "rev-vdW-DF2 against r²SCAN+rVV10": {"on_each_member's_sign": {"agree": 2, "disagree": 0}, "on_each_pair's_order": {"agree": 1, "disagree": 0}, "mean_difference": 0.265, "mean_absolute_difference_as_percent_of_the_mean_size": 6.2, "mean_absolute_difference_in_changes_between_members_as_percent_of_their_mean_size": 7.3}, "RPBE against r²SCAN+rVV10": {"on_each_member's_sign": {"agree": 2, "disagree": 0}, "on_each_pair's_order": {"agree": 1, "disagree": 0}, "mean_difference": -0.54, "mean_absolute_difference_as_percent_of_the_mean_size": 12.7, "mean_absolute_difference_in_changes_between_members_as_percent_of_their_mean_size": 10.6}}}]}